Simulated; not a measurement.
{"material": "amorphous SiO₂/largely crystalline HfO₂ with an oxide layer of 75% Dy and 25% Cs", "family": "dipole layers between amorphous silica and largely crystalline hafnia", "design": {"dopant": "Dy", "codopant": "Cs", "share": 25}, "added_cations_1e14_per_cm2": {"Cs": 1.81, "Dy": 5.44}, "method": "Learned potentials made this structure. NEP89 quenched the two films, and PET-MAD relaxed them, and then, with every mass set to 25 u, melted the middle of the stack at 5000 K, held it at 3200 K for 4.5 ps, cooled it to 1400 K in 9 ps and then to 100 K, and relaxed it. r²SCAN in our DFT code at 500 eV (PAW, Γ point, dipole correction) then relaxed it for up to 12 steps, towards 0.12 eV/Å. Atoms tagged 0 stayed where the potentials put them, and those tagged 2 moved as one body. The undoped stacks' and crystalline oxides' values were calculated beforehand in our DFT code, with the same PAW files. A threshold shift is the vacuum step of a blank, which is the same stack with a layer of HfO₂, less this stack's. The learned potential is poor for open 4f shells, so it melted Y in place of Dy, and only the DFT relaxation tells the two apart. There Dy is trivalent, with its 4f electrons held in the core, so their levels are left out of the gap.", "check_against_measurements": "This method missed its check: for six elements, differences between mean shifts were 0.32 V off, where 0.25 was allowed and predicting no change gives 0.44. That supports a large change's direction, and not its size. The other quantities are unchecked. No measured shift was compared for Cs. Measured with Dy alone, in other stacks: about −0.25 V from a 1 nm cap, of which an unknown share reached the interface (Van Elshocht et al., Journal of Vacuum Science and Technology B 27, 209, 2009).", "limits": "There is no silicon channel, gate metal or fixed charge, and the layer was put at the interface by hand. The potentials have no explicit long-range electrostatics. PET-MAD's energies favour large dipoles more than r²SCAN's do, so it probably exaggerates differences between layers. The slab's free faces can set its gap. The melt's height is fixed by an assumed volume for each oxide, which the added thickness mostly repeats.", "note": "This is one small glass. Its step scatters from glass to glass by 0.6 to 1.2 V, depending on the layer, so only the mean of many is a prediction. A state's shares are as our DFT code divides it among the atoms, and another division would give other shares.", "caution": "Some of these results are doubtful; see the notes after them.", "zero_of_the_shifts": "The blank only adds HfO₂ to HfO₂, which should shift nothing, yet its vacuum step lies 0.26 ± 0.05 V from that of the stack with no layer, for an unknown cause. So the zero of these shifts is unsure by about that much, and those from the blank were mostly more negative than the measured ones.", "threshold_shift_of_all_cells_V": {"mean": -0.76, "standard_error": 0.079, "cells": 125, "mean_from_the_stack_with_no_layer": -0.489}, "r2SCAN": {"vacuum_step_hafnia_less_silica_eV": 0.04, "slab_gap_eV": 3.927, "highest_filled_state_shares": {"Si": 0.0, "O": 0.95, "Hf": 0.04, "Dy": 0.0, "Cs": 0.0}, "lowest_empty_state_shares": {"Si": 0.14, "O": 0.64, "Hf": 0.01, "Dy": 0.19, "Cs": 0.03}, "threshold_shift_V": -1.583, "largest_force_left_eV_per_angstrom": 0.059, "dopants": {"Cs": {"effective_coordination_number": 5.71, "oxygen_bond_angstrom": 3.14, "share_of_its_oxygens_on_Si": 0.25, "share_of_its_oxygens_on_Hf": 0.67}, "Dy": {"effective_coordination_number": 4.54, "oxygen_bond_angstrom": 2.225, "share_of_its_oxygens_on_Si": 0.43, "share_of_its_oxygens_on_Hf": 0.43}}, "Si_O_Si_bridges": 45, "oxygens_on_one_Si": 6, "O_O_bonds": 0}, "structure_from_the_learned_potentials": {"cell_angstrom": [10.5, 10.5, 29.0], "elements": "Si O Si Si Si O O O O Si O O Si O O O O O Si O O Si O O Si Si O Si O Si O O O O Si O O Si O Si O O O Si Si O Si Si Si O Si O O O Si O O O O O O O O Si O O O O O Si O O Hf O Hf O O O O O O Hf O O O Hf Hf O Hf O O Hf Hf Hf O O Hf O Hf O O Hf Hf Hf O Hf O O O Hf O O Hf Hf Hf O O O O O O Hf O O Hf O O O O O O O O O O Hf O O Hf Hf O O O O O O Dy Dy O O O Dy Dy O O Dy O O Dy O Cs Cs", "tags": "000010011100010000011100110110011101101110000110110000111001101111001000221212122212212122222111211121122122221122122121122111222221111112111111111111111111111111", "positions_angstrom": [[8.664, 9.329, 6.067], [10.185, 8.838, 6.006], [7.684, 6.596, 5.92], [7.259, 2.282, 8.346], [8.83, 8.588, 11.126], [2.057, 10.131, 5.988], [5.978, 1.662, 7.552], [3.056, 4.794, 10.579], [4.131, 6.674, 12.017], [2.849, 2.419, 8.875], [9.453, 3.037, 5.073], [3.985, 9.291, 7.463], [4.941, 5.082, 6.093], [10.267, 0.328, 9.38], [10.035, 4.465, 7.322], [1.264, 8.725, 8.052], [8.048, 9.364, 7.587], [1.68, 3.224, 8.119], [7.469, 8.053, 8.386], [4.027, 0.618, 12.04], [3.69, 7.193, 9.382], [3.388, 9.88, 11.199], [6.226, 5.941, 5.577], [8.746, 0.332, 5.456], [5.369, 4.334, 8.947], [4.027, 6.078, 10.507], [8.416, 2.32, 7.23], [9.078, 0.941, 10.391], [4.319, 3.124, 8.992], [5.539, 1.998, 6.006], [4.389, 0.881, 5.736], [2.903, 8.823, 12.342], [10.33, 8.436, 10.401], [7.726, 1.295, 9.509], [3.386, 0.126, 6.777], [2.4, 2.291, 10.432], [0.491, 5.058, 9.723], [2.026, 5.938, 5.94], [8.674, 10.196, 11.357], [4.642, 1.866, 12.95], [6.89, 3.721, 9.024], [6.88, 1.986, 5.083], [7.811, 8.13, 5.318], [4.512, 8.522, 8.764], [0.859, 4.606, 8.236], [9.302, 2.252, 11.274], [2.547, 3.516, 11.491], [1.22, 8.806, 6.43], [0.412, 5.312, 11.34], [5.48, 5.349, 10.227], [9.922, 4.499, 5.693], [8.8, 5.603, 5.298], [1.813, 5.718, 7.541], [5.887, 7.891, 8.246], [2.624, 7.246, 12.646], [1.163, 4.042, 12.111], [8.329, 7.908, 12.481], [4.932, 5.23, 7.697], [3.539, 5.602, 5.475], [2.057, 9.989, 10.265], [3.502, 3.095, 12.728], [0.9, 5.006, 5.177], [4.567, 9.442, 10.124], [0.721, 9.473, 9.481], [7.817, 8.052, 9.942], [1.386, 6.607, 11.773], [4.967, 3.49, 5.782], [1.839, 7.519, 5.687], [2.511, 6.85, 14.153], [8.409, 1.913, 5.659], [7.998, 6.759, 7.534], [3.024, 1.074, 8.021], [6.287, 5.239, 22.401], [7.398, 3.49, 22.111], [4.631, 0.009, 19.832], [10.12, 10.487, 21.913], [0.786, 3.451, 18.292], [7.729, 1.74, 23.925], [9.388, 5.282, 11.761], [4.92, 1.737, 23.877], [10.119, 3.482, 21.909], [3.622, 10.487, 23.5], [3.311, 6.902, 18.169], [2.15, 10.486, 22.108], [7.4, 10.492, 22.111], [2.106, 8.703, 18.432], [1.035, 1.736, 22.39], [6.023, 5.293, 20.232], [1.037, 8.737, 22.393], [2.478, 8.738, 23.922], [2.477, 1.739, 23.916], [8.874, 3.487, 23.498], [1.036, 5.236, 22.391], [10.03, 3.49, 19.838], [8.44, 10.32, 18.164], [8.737, 8.758, 20.138], [6.287, 8.741, 22.399], [4.772, 4.714, 15.577], [9.918, 7.013, 19.745], [7.754, 4.97, 16.507], [4.871, 10.49, 21.917], [4.611, 6.92, 19.795], [2.041, 5.227, 18.436], [8.874, 10.489, 23.5], [7.731, 5.238, 23.927], [2.071, 1.734, 18.506], [10.172, 1.738, 23.869], [4.921, 5.238, 23.875], [2.149, 6.987, 22.109], [6.284, 1.74, 22.4], [8.797, 5.067, 19.568], [3.505, 5.16, 19.945], [3.623, 6.986, 23.501], [3.62, 3.487, 23.5], [9.9, 10.479, 19.722], [10.117, 6.986, 21.909], [4.92, 8.736, 23.872], [3.384, 3.424, 18.058], [2.478, 5.237, 23.921], [3.504, 8.695, 19.955], [6.035, 1.628, 20.183], [8.876, 6.987, 23.501], [7.73, 8.743, 23.926], [0.743, 1.686, 20.256], [4.729, 3.484, 19.74], [5.49, 7.786, 14.808], [4.869, 6.987, 21.916], [10.172, 5.235, 23.866], [4.869, 3.487, 21.917], [2.15, 3.489, 22.104], [10.172, 8.732, 23.869], [8.805, 1.953, 19.402], [0.747, 8.742, 20.206], [6.02, 8.782, 20.275], [3.501, 1.792, 20.015], [7.297, 8.728, 18.704], [0.761, 5.275, 20.242], [7.399, 6.99, 22.116], [7.164, 1.563, 18.215], [7.236, 5.419, 18.304], [5.951, 7.076, 18.23], [5.844, 10.39, 18.089], [6.241, 3.495, 18.341], [0.783, 7.011, 18.268], [6.098, 2.414, 12.556], [7.112, 4.942, 13.415], [3.955, 0.029, 16.196], [7.786, 3.769, 11.672], [2.087, 5.204, 16.421], [7.352, 1.912, 16.325], [4.502, 1.599, 14.565], [3.843, 6.819, 15.886], [6.43, 6.973, 13.166], [3.289, 0.031, 18.295], [0.755, 10.455, 18.252], [3.08, 3.469, 15.7], [2.741, 8.81, 16.444], [2.346, 1.527, 16.427], [6.613, 3.719, 15.218], [8.492, 7.169, 18.213], [9.881, 0.446, 15.513], [10.056, 6.348, 15.12]]}, "structure_after_r2SCAN": {"cell_angstrom": [10.5, 10.5, 29.0], "elements": "Si O Si Si Si O O O O Si O O Si O O O O O Si O O Si O O Si Si O Si O Si O O O O Si O O Si O Si O O O Si Si O Si Si Si O Si O O O Si O O O O O O O O Si O O O O O Si O O Hf O Hf O O O O O O Hf O O O Hf Hf O Hf O O Hf Hf Hf O O Hf O Hf O O Hf Hf Hf O Hf O O O Hf O O Hf Hf Hf O O O O O O Hf O O Hf O O O O O O O O O O Hf O O Hf Hf O O O O O O Dy Dy O O O Dy Dy O O Dy O O Dy O Cs Cs", "tags": "000010011100010000011100110110011101101110000110110000111001101111001000221212122212212122222111211121122122221122122121122111222221111112111111111111111111111111", "positions_angstrom": [[8.664, 9.329, 6.067], [10.185, 8.838, 6.006], [7.684, 6.596, 5.92], [7.259, 2.282, 8.346], [8.84, 8.67, 11.109], [2.057, 10.131, 5.988], [5.978, 1.662, 7.552], [3.107, 4.816, 10.548], [4.194, 6.801, 11.9], [2.844, 2.42, 8.876], [9.453, 3.037, 5.073], [3.985, 9.291, 7.463], [4.941, 5.082, 6.093], [10.278, 0.369, 9.31], [10.035, 4.465, 7.322], [1.264, 8.725, 8.052], [8.048, 9.364, 7.587], [1.68, 3.224, 8.119], [7.469, 8.053, 8.386], [4.066, 0.678, 11.865], [3.679, 7.189, 9.308], [3.388, 9.915, 11.133], [6.226, 5.941, 5.577], [8.746, 0.332, 5.456], [5.363, 4.326, 8.936], [4.058, 6.107, 10.448], [8.416, 2.32, 7.23], [9.103, 1.008, 10.326], [4.328, 3.106, 8.992], [5.539, 1.998, 6.006], [4.389, 0.881, 5.736], [2.894, 8.908, 12.314], [10.322, 8.496, 10.372], [7.707, 1.273, 9.483], [3.386, 0.126, 6.777], [2.364, 2.334, 10.423], [0.498, 5.057, 9.703], [2.026, 5.938, 5.94], [8.724, 10.283, 11.324], [4.746, 1.896, 12.733], [6.896, 3.738, 8.979], [6.88, 1.986, 5.083], [7.811, 8.13, 5.318], [4.512, 8.522, 8.764], [0.859, 4.606, 8.236], [9.345, 2.382, 11.091], [2.551, 3.568, 11.466], [1.22, 8.806, 6.43], [0.46, 5.411, 11.292], [5.51, 5.372, 10.182], [9.922, 4.499, 5.693], [8.8, 5.603, 5.298], [1.813, 5.718, 7.541], [5.887, 7.891, 8.246], [2.657, 7.304, 12.51], [1.202, 4.157, 12.1], [8.349, 8.015, 12.474], [4.932, 5.23, 7.697], [3.539, 5.602, 5.475], [2.064, 10.026, 10.203], [3.521, 3.083, 12.667], [0.9, 5.006, 5.177], [4.582, 9.426, 10.109], [0.716, 9.51, 9.447], [7.817, 8.095, 9.942], [1.46, 6.717, 11.548], [4.967, 3.49, 5.782], [1.839, 7.519, 5.687], [2.5, 6.72, 13.928], [8.409, 1.913, 5.659], [7.998, 6.759, 7.534], [3.024, 1.074, 8.021], [6.304, 4.957, 21.809], [7.416, 3.207, 21.519], [4.659, -0.257, 19.256], [10.137, 10.205, 21.321], [0.792, 3.161, 17.703], [7.747, 1.458, 23.333], [9.437, 5.436, 11.698], [4.938, 1.454, 23.285], [10.136, 3.2, 21.317], [3.64, 10.204, 22.908], [3.263, 6.641, 17.717], [2.168, 10.204, 21.516], [7.418, 10.209, 21.52], [2.099, 8.452, 17.93], [1.052, 1.454, 21.798], [6.053, 5.014, 19.636], [1.054, 8.454, 21.801], [2.496, 8.455, 23.331], [2.495, 1.457, 23.324], [8.892, 3.204, 22.906], [1.054, 4.953, 21.799], [10.04, 3.197, 19.252], [8.451, 10.039, 17.571], [8.736, 8.481, 19.533], [6.305, 8.458, 21.807], [4.84, 4.58, 15.182], [9.901, 6.731, 19.163], [7.841, 4.702, 15.98], [4.888, 10.207, 21.325], [4.631, 6.654, 19.243], [2.044, 4.934, 17.942], [8.891, 10.207, 22.908], [7.749, 4.956, 23.335], [2.096, 1.445, 17.92], [10.19, 1.455, 23.278], [4.938, 4.956, 23.284], [2.166, 6.704, 21.517], [6.302, 1.458, 21.808], [8.816, 4.784, 18.969], [3.535, 4.875, 19.415], [3.641, 6.704, 22.909], [3.638, 3.204, 22.908], [9.902, 10.209, 19.137], [10.135, 6.703, 21.317], [4.938, 8.454, 23.281], [3.386, 3.169, 17.531], [2.495, 4.954, 23.33], [3.528, 8.44, 19.428], [6.064, 1.356, 19.588], [8.894, 6.705, 22.909], [7.748, 8.461, 23.335], [0.758, 1.406, 19.665], [4.751, 3.2, 19.164], [5.367, 7.998, 14.598], [4.887, 6.705, 21.324], [10.19, 4.953, 23.274], [4.887, 3.205, 21.326], [2.167, 3.206, 21.513], [10.19, 8.45, 23.277], [8.818, 1.665, 18.826], [0.741, 8.478, 19.632], [6.043, 8.501, 19.668], [3.523, 1.517, 19.44], [7.303, 8.456, 18.093], [0.762, 4.981, 19.664], [7.416, 6.708, 21.524], [7.207, 1.288, 17.612], [7.236, 5.145, 17.742], [5.909, 6.791, 17.607], [5.843, 10.137, 17.454], [6.236, 3.21, 17.714], [0.761, 6.74, 17.715], [6.132, 2.532, 12.24], [7.061, 5.02, 13.12], [4.089, -0.342, 15.696], [7.817, 3.956, 11.435], [2.128, 4.966, 15.942], [7.528, 1.695, 15.768], [4.773, 1.567, 14.315], [3.893, 6.596, 15.59], [6.446, 7.066, 13.071], [3.302, -0.254, 17.757], [0.76, 10.189, 17.675], [3.154, 3.247, 15.253], [2.729, 8.546, 15.982], [2.448, 1.243, 15.87], [6.618, 3.484, 14.766], [8.475, 6.891, 17.626], [9.984, 0.197, 14.924], [10.119, 6.216, 14.903]]}, "notes_on_the_results": {"known_limit": "Where our DFT code holds a lanthanide's 4f shell in the core, it uses pslibrary's PAW files with an added f projector. That projector was set by agreement with VASP, so a repeat in VASP isn't wholly independent. "}, "run_times": ["melt and quench of 2 cells with the learned potential PET-MAD, 64 runs (162 atoms): 1,912 to 5,877 s each on 4 vCPUs (AMD EPYC, Intel Xeon).", "r²SCAN relaxation in our DFT code, 126 runs (162 atoms): 134 to 1,678 s each on 16 vCPUs (AMD EPYC, Intel Xeon).", "HSE06 single point in our DFT code, 4 runs (162 atoms): 499 to 772 s each on 16 vCPUs (AMD EPYC)."]}